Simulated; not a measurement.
{"case": "Si in place of Al or Ga at the interface of Al₀.₂₅Ga₀.₇₅As on GaAs(001)", "method": "The results below are calculated by density functional theory, and not measured. Each follows the name of its functional. The learned potential PET-MAD relaxed 92 starting structures. From its lowest and displacements of the best, r²SCAN in our DFT code (PAW, 500 eV, Gaussian smearing of 0.1 eV) relaxed 20 to 0.02 eV/Å on a shifted 3×3 k-mesh, and gave the listed sites' values on 7×7. The cell keeps the clean superlattice's size. HSE06, also in our DFT code, ran on the whole cell at r²SCAN's structures. Its value is its difference from r²SCAN on 2×2, added to r²SCAN's. Taking that on 2×2 with another shift instead moves the energies and shifts that are given by up to 0.01 eV. Band edges are the bulk crystal's in the same functional, placed in the cell by the potential at its atoms. For the lower density, only each region's lowest site, and any undistorted rival of a distorted one, were relaxed again by r²SCAN in a wider cell, with spin where they had it and values on 4×4. The meshes leave a change of under about 0.03 eV between the densities unresolved. A site has spin only where a moment is given. Nothing has spin–orbit coupling.", "check_against_measurements": "Eight partition energies, of B, P and As between Si or Ge and SiGe and of Be and Zn at junctions on GaAs and InP, were compared with values worked out from measured concentrations, after scaling to the measured alloy where that differed. r²SCAN had the preferred side right in all eight and missed them by 0.05 eV (root mean square), and HSE06 by 0.07 eV, against 0.12 eV for guessing no preference. Arsenic was tested only against Ge, and the values on Si are means over two ordered alloys, of which that with 25% Ge gave P no preference. No measurement tested the segregation energies to the interface itself, the shifts, the offsets, any interstitial, any other dopant or host, or any other sort of junction.", "numerical_checks": "In 13 cases at such junctions, r²SCAN single points in VASP came within 0.02 eV of our DFT code's for one segregation energy each and any shift, and a finer k-mesh moved those by up to 0.02 eV. A longer search found no lower site for that energy. In eight more, with Li, Na, Cu, Br, Tl, Pb, Sc and Cd, r²SCAN in VASP came within 0.03 eV.", "limits": "This is one ordered interface at 0 K, with one dopant atom in each cell. It has no steps, dislocations, vacancies, clusters or second phases, which can dominate a real sample, and nothing tests whether so much of the dopant would dissolve.", "interface": "Calculated figures here are r²SCAN's, unless another method is named. The cell is a coherent (001) superlattice of 28 Å of GaAs and 28 Å of Al₀.₂₅Ga₀.₇₅As, in the zinc-blende structure, at r²SCAN's lattice constant of GaAs (a = 5.667 Å). The Al₀.₂₅Ga₀.₇₅As has under 0.1% of strain. The Al₀.₂₅Ga₀.₇₅As is an ordered stand-in for the random alloy, in which every As has one Al and three Ga neighbours. Its cation planes are alternately half Al and pure Ga, and the boundary is taken at the plane of Ga before the first with Al. The atoms and the period were relaxed in r²SCAN from the ideal lattice's sites. No intermixed or stepped interface was tried, and there are no dislocations.", "definitions": "The segregation energy is that of the cell with Si on the lowest site found at the interface, less that with it on the lowest found in one side's interior, both in place of Al or Ga. It is negative where the dopant prefers the interface, which reaches from about 3.5 Å under the boundary to 3.5 Å over it. The boundary is the height at which GaAs, below, meets Al₀.₂₅Ga₀.₇₅As. The energies in sites count from that lowest site at the interface. Every cell is neutral and has one dopant, so in an interior too the dopants form a sheet. Its carriers can pass to the other side, 1 to 2 nm away, so that reference isn't a bulk crystal's at a set Fermi level. The shift is the rise that the dopant gives to the bands of Al₀.₂₅Ga₀.₇₅As against those of GaAs, from the electrostatic potential at each side's deep atoms, followed along its slope to the boundary. Only one of the cell's two interfaces is doped. An offset is the edge of Al₀.₂₅Ga₀.₇₅As less that of GaAs. Sites that replace different atoms are compared at the chemical potentials that the crystals GaAs and AlGa₃As₄ set. It wasn't tried in place of As or as an interstitial, where it may lie lower.", "dopant_density_in_1e14_per_cm2": 1.56, "segregation_energy_eV": {"from the interior of GaAs": {"r2SCAN": 0.0, "HSE06": 0.0}, "from the interior of Al₀.₂₅Ga₀.₇₅As": {"r2SCAN": 0.0, "HSE06": 0.0}}, "band_offset_shift_eV": {"r2SCAN": null, "HSE06": null}, "lowest_site_at_the_interface": {"relaxed_in": "r2SCAN", "place": "the first atomic layer of GaAs", "sort": "in place of Ga", "height_over_the_boundary_A": 0.0, "neighbours": "4 As at 2.43 to 2.44 Å", "replaces_atom": 77}, "partition_energy_eV": {"inside Al₀.₂₅Ga₀.₇₅As less inside GaAs": {"r2SCAN": 0.0, "HSE06": 0.0}}, "band_offsets_eV": {"r2SCAN": {"clean": {"valence": -0.13, "conduction": 0.21}}, "HSE06": {"clean": {"valence": -0.13, "conduction": 0.19}}}, "at_a_lower_density_in_r2SCAN": {"dopant_density_in_1e14_per_cm2": 0.78, "segregation_energy_eV": {"from the interior of GaAs": 0.02, "from the interior of Al₀.₂₅Ga₀.₇₅As": -0.01}, "band_offset_shift_eV": null, "neighbours_at_the_interface": "4 As at 2.40 Å"}, "sites": [{"relaxed_in": "r2SCAN", "place": "the interior of GaAs", "sort": "in place of Ga", "height_over_the_boundary_A": -14.2, "neighbours": "4 As at 2.44 Å", "replaces_atom": 37, "counts_as_the_interface": false, "energy_eV": {"r2SCAN": 0.0, "HSE06": 0.0}}, {"relaxed_in": "r2SCAN", "place": "the seventh atomic layer of GaAs", "sort": "in place of Ga", "height_over_the_boundary_A": -8.5, "neighbours": "4 As at 2.43 to 2.44 Å", "replaces_atom": 53, "counts_as_the_interface": false, "energy_eV": {"r2SCAN": 0.0}}, {"relaxed_in": "r2SCAN", "place": "the third atomic layer of GaAs", "sort": "in place of Ga", "height_over_the_boundary_A": -2.8, "neighbours": "4 As at 2.42 Å", "replaces_atom": 69, "counts_as_the_interface": true, "energy_eV": {"r2SCAN": 0.0, "HSE06": 0.0}, "band_offset_shift_eV": {"r2SCAN": null, "HSE06": null}}, {"relaxed_in": "r2SCAN", "place": "the first atomic layer of GaAs", "sort": "in place of Ga", "height_over_the_boundary_A": 0.0, "neighbours": "4 As at 2.43 to 2.44 Å", "replaces_atom": 77, "counts_as_the_interface": true, "energy_eV": {"r2SCAN": 0.0, "HSE06": 0.0}, "band_offset_shift_eV": {"r2SCAN": null, "HSE06": null}}, {"relaxed_in": "r2SCAN", "place": "the second atomic layer of Al₀.₂₅Ga₀.₇₅As", "sort": "in place of Ga", "height_over_the_boundary_A": 2.8, "neighbours": "4 As at 2.44 Å", "replaces_atom": 87, "counts_as_the_interface": true, "energy_eV": {"r2SCAN": 0.03}, "band_offset_shift_eV": {"r2SCAN": null}}, {"relaxed_in": "r2SCAN", "place": "the second atomic layer of Al₀.₂₅Ga₀.₇₅As", "sort": "in place of Al", "height_over_the_boundary_A": 2.8, "neighbours": "4 As at 2.41 to 2.42 Å", "replaces_atom": 85, "counts_as_the_interface": true, "energy_eV": {"r2SCAN": 0.0}, "band_offset_shift_eV": {"r2SCAN": null}}, {"relaxed_in": "r2SCAN", "place": "the interior of Al₀.₂₅Ga₀.₇₅As", "sort": "in place of Ga", "height_over_the_boundary_A": 11.3, "neighbours": "4 As at 2.44 Å", "replaces_atom": 109, "counts_as_the_interface": false, "energy_eV": {"r2SCAN": 0.0, "HSE06": 0.0}}, {"relaxed_in": "r2SCAN", "place": "the interior of Al₀.₂₅Ga₀.₇₅As", "sort": "in place of Al", "height_over_the_boundary_A": 14.2, "neighbours": "4 As at 2.40 Å", "replaces_atom": 117, "counts_as_the_interface": false, "energy_eV": {"r2SCAN": 0.01}}], "change_in_an_electrons_potential_energy": {"about": "In r²SCAN, with the dopant on that lowest site: the median over the other atoms in slices of 4 Å, against the deep atoms of GaAs.", "height_over_the_boundary_A": [-26, -22, -18, -14, -10, -6, -2, 2, 6, 10, 14, 18, 22, 26, 28], "eV": [0.04, 0.04, 0.03, 0.0, -0.04, -0.12, -0.23, -0.22, -0.11, -0.03, 0.0, 0.03, 0.04, 0.04, 0.04]}, "why_null": ["For r²SCAN's shift, HSE06's shift, the lower density's shift and a shift in sites: the doped cell has a partly filled band or bent bands, so that the shift depends on where it's read."], "structures": {"about": "Cartesian positions in Å, both relaxed in r²SCAN. The doped one has the lowest site at the interface, and began from PET-MAD's relaxed structure. Atoms count from 1.", "cell": [[8.0147, 0.0, 0.0], [0.0, 8.0147, 0.0], [0.0, 0.0, 56.6979]], "boundary_z": 27.62, "clean": ["As 4.007 2.005 0.701", "As -0.001 6.013 0.701", "As 4.007 6.010 0.701", "As -0.001 2.002 0.701", "Ga -0.001 0.000 2.118", "Ga 4.007 4.007 2.118", "Ga 4.007 0.000 2.116", "Ga 0.000 4.007 2.116", "As 2.004 0.000 3.534", "As 6.011 4.007 3.534", "As 6.010 0.000 3.534", "As 2.003 4.007 3.534", "Ga 2.004 2.003 4.951", "Ga 6.011 6.011 4.951", "Ga 2.004 6.011 4.951", "Ga 6.011 2.004 4.951", "As 4.008 2.003 6.367", "As 0.000 6.011 6.368", "As 4.007 6.010 6.368", "As 0.000 2.003 6.367", "Ga 0.000 0.000 7.784", "Ga 4.007 4.007 7.784", "Ga 4.007 0.000 7.784", "Ga 0.000 4.007 7.784", "As 2.004 0.000 9.201", "As 6.011 4.007 9.201", "As 6.011 0.000 9.201", "As 2.004 4.007 9.201", "Ga 2.004 2.003 10.618", "Ga 6.011 6.011 10.618", "Ga 2.003 6.011 10.618", "Ga 6.011 2.004 10.618", "As 4.007 2.004 12.035", "As 0.000 6.011 12.035", "As 4.007 6.011 12.035", "As 0.000 2.004 12.034", "Ga -0.001 0.000 13.451", "Ga 4.007 4.008 13.451", "Ga 4.007 0.000 13.452", "Ga -0.001 4.007 13.451", "As 2.003 0.001 14.868", "As 6.010 4.008 14.868", "As 6.010 0.001 14.868", "As 2.003 4.008 14.868", "Ga 2.003 2.004 16.284", "Ga 6.010 6.012 16.285", "Ga 2.003 6.012 16.285", "Ga 6.010 2.005 16.284", "As 4.006 2.004 17.701", "As -0.001 6.012 17.701", "As 4.006 6.012 17.701", "As -0.001 2.005 17.701", "Ga -0.001 0.001 19.118", "Ga 4.006 4.008 19.118", "Ga 4.006 0.001 19.119", "Ga -0.001 4.008 19.118", "As 2.002 0.001 20.535", "As 6.009 4.008 20.535", "As 6.009 0.001 20.535", "As 2.002 4.008 20.535", "Ga 2.002 2.004 21.952", "Ga 6.009 6.011 21.952", "Ga 2.002 6.012 21.952", "Ga 6.010 2.004 21.952", "As 4.006 2.004 23.368", "As -0.002 6.011 23.368", "As 4.005 6.012 23.368", "As -0.002 2.005 23.368", "Ga -0.001 0.001 24.784", "Ga 4.006 4.008 24.784", "Ga 4.006 0.000 24.786", "Ga -0.001 4.008 24.786", "As 2.001 0.000 26.201", "As 6.008 4.007 26.201", "As 6.011 0.000 26.201", "As 2.004 4.007 26.201", "Ga 2.003 2.003 27.618", "Ga 6.010 6.011 27.618", "Ga 2.003 6.011 27.618", "Ga 6.010 2.003 27.618", "As 4.007 2.003 29.037", "As 0.000 6.011 29.037", "As 4.007 6.011 29.037", "As -0.001 2.003 29.037", "Al 0.000 0.000 30.454", "Al 4.008 4.007 30.453", "Ga 4.007 0.000 30.456", "Ga -0.001 4.007 30.456", "As 2.001 -0.001 31.872", "As 6.009 4.006 31.872", "As 6.013 -0.001 31.872", "As 2.006 4.006 31.872", "Ga 2.004 2.003 33.291", "Ga 6.011 6.010 33.291", "Ga 2.004 6.010 33.291", "Ga 6.011 2.003 33.291", "As 4.008 2.004 34.710", "As 0.000 6.012 34.710", "As 4.008 6.009 34.710", "As 0.000 2.002 34.710", "Al 0.000 0.000 36.127", "Al 4.007 4.007 36.127", "Ga 4.007 0.000 36.127", "Ga 0.000 4.007 36.127", "As 2.003 0.000 37.544", "As 6.010 4.007 37.545", "As 6.013 0.000 37.544", "As 2.006 4.007 37.544", "Ga 2.004 2.004 38.964", "Ga 6.011 6.011 38.964", "Ga 2.004 6.011 38.964", "Ga 6.011 2.003 38.964", "As 4.008 2.005 40.383", "As 0.000 6.013 40.383", "As 4.008 6.010 40.383", "As 0.000 2.002 40.383", "Al 0.000 0.000 41.800", "Al 4.007 4.008 41.800", "Ga 4.007 0.000 41.800", "Ga -0.001 4.007 41.800", "As 2.002 0.001 43.217", "As 6.009 4.008 43.217", "As 6.012 0.001 43.217", "As 2.005 4.008 43.217", "Ga 2.003 2.004 44.636", "Ga 6.010 6.011 44.637", "Ga 2.003 6.012 44.636", "Ga 6.010 2.004 44.636", "As 4.006 2.006 46.056", "As -0.001 6.013 46.056", "As 4.006 6.010 46.055", "As -0.001 2.003 46.055", "Al -0.001 0.000 47.473", "Al 4.006 4.008 47.473", "Ga 4.006 0.001 47.472", "Ga -0.001 4.008 47.472", "As 2.001 0.001 48.890", "As 6.008 4.008 48.890", "As 6.011 0.001 48.890", "As 2.003 4.008 48.890", "Ga 2.002 2.005 50.309", "Ga 6.010 6.012 50.309", "Ga 2.002 6.012 50.309", "Ga 6.010 2.004 50.309", "As 4.006 2.007 51.728", "As -0.001 6.014 51.728", "As 4.006 6.010 51.728", "As -0.001 2.002 51.728", "Al -0.001 0.001 53.147", "Al 4.006 4.008 53.147", "Ga 4.006 0.001 53.144", "Ga -0.001 4.008 53.144", "As 2.003 0.000 54.563", "As 6.010 4.008 54.563", "As 6.010 0.001 54.563", "As 2.003 4.007 54.563", "Ga 2.003 2.004 55.982", "Ga 6.010 6.011 55.982", "Ga 2.003 6.011 55.982", "Ga 6.011 2.004 55.982"], "doped": ["As 4.003 2.000 0.704", "As -0.005 6.007 0.705", "As 4.003 6.004 0.704", "As -0.005 1.997 0.705", "Ga -0.005 -0.005 2.121", "Ga 4.003 4.002 2.121", "Ga 4.003 -0.005 2.119", "Ga -0.005 4.002 2.119", "As 1.999 -0.005 3.537", "As 6.007 4.003 3.537", "As 6.006 -0.005 3.537", "As 1.998 4.003 3.536", "Ga 1.998 1.999 4.952", "Ga 6.006 6.006 4.952", "Ga 1.999 6.006 4.952", "Ga 6.006 1.999 4.952", "As 4.002 2.000 6.369", "As -0.005 6.007 6.369", "As 4.002 6.007 6.369", "As -0.005 1.999 6.369", "Ga -0.006 -0.004 7.785", "Ga 4.002 4.003 7.785", "Ga 4.002 -0.004 7.784", "Ga -0.006 4.003 7.785", "As 1.998 -0.003 9.202", "As 6.005 4.004 9.201", "As 6.005 -0.003 9.201", "As 1.998 4.004 9.202", "Ga 1.997 2.000 10.618", "Ga 6.005 6.008 10.616", "Ga 1.998 6.008 10.617", "Ga 6.005 2.000 10.618", "As 4.001 2.001 12.035", "As -0.007 6.009 12.033", "As 4.002 6.008 12.033", "As -0.006 2.001 12.035", "Ga -0.007 -0.004 13.449", "Ga 4.001 4.006 13.449", "Ga 4.001 -0.003 13.449", "Ga -0.007 4.006 13.449", "As 1.997 -0.003 14.866", "As 6.005 4.006 14.868", "As 6.005 -0.003 14.868", "As 1.997 4.007 14.866", "Ga 1.997 2.002 16.277", "Ga 6.005 6.009 16.284", "Ga 1.998 6.009 16.283", "Ga 6.005 2.002 16.282", "As 3.999 2.003 17.697", "As -0.006 6.009 17.702", "As 4.001 6.009 17.702", "As -0.005 2.002 17.698", "Ga -0.007 0.000 19.114", "Ga 4.003 4.004 19.115", "Ga 4.002 0.001 19.113", "Ga -0.006 4.004 19.115", "As 1.998 -0.004 20.534", "As 6.006 4.007 20.534", "As 6.005 -0.001 20.532", "As 1.999 4.007 20.534", "Ga 2.000 2.001 21.943", "Ga 6.006 6.012 21.953", "Ga 1.999 6.009 21.950", "Ga 6.007 2.002 21.942", "As 4.002 2.001 23.365", "As 0.004 6.012 23.378", "As 3.994 6.009 23.380", "As -0.002 2.003 23.366", "Ga -0.010 0.007 24.782", "Ga 4.008 3.998 24.781", "Ga 4.006 0.005 24.784", "Ga -0.008 4.002 24.780", "As 1.997 0.010 26.223", "As 6.006 4.010 26.199", "As 6.008 -0.009 26.200", "As 2.000 3.999 26.219", "Si 2.001 2.004 27.620", "Ga 6.005 6.007 27.622", "Ga 1.998 6.010 27.654", "Ga 6.007 2.000 27.590", "As 3.996 1.994 29.026", "As -0.012 6.010 29.046", "As 4.008 6.005 29.047", "As 0.007 2.004 29.022", "Al 0.001 -0.002 30.460", "Al 3.998 4.001 30.462", "Ga 3.996 -0.012 30.473", "Ga 0.003 4.011 30.470", "As 1.994 -0.004 31.881", "As 6.003 3.992 31.866", "As 6.012 0.003 31.867", "As 2.004 4.000 31.881", "Ga 1.999 1.998 33.308", "Ga 6.010 6.005 33.297", "Ga 2.000 6.005 33.308", "Ga 6.007 1.998 33.298", "As 4.005 1.998 34.718", "As -0.002 6.003 34.721", "As 4.005 6.003 34.719", "As -0.007 1.995 34.718", "Al -0.003 -0.009 36.137", "Al 4.004 4.002 36.136", "Ga 4.001 -0.008 36.139", "Ga 0.001 4.000 36.141", "As 1.997 -0.007 37.555", "As 6.006 3.999 37.551", "As 6.009 -0.008 37.551", "As 2.005 3.997 37.555", "Ga 2.002 1.995 38.978", "Ga 6.009 6.003 38.972", "Ga 2.001 6.003 38.973", "Ga 6.008 1.996 38.972", "As 4.006 1.996 40.393", "As -0.003 6.004 40.390", "As 4.005 6.001 40.391", "As -0.004 1.994 40.392", "Al -0.003 -0.009 41.808", "Al 4.005 3.999 41.808", "Ga 4.006 -0.009 41.810", "Ga -0.004 3.999 41.809", "As 2.000 -0.009 43.224", "As 6.006 4.000 43.226", "As 6.011 -0.009 43.226", "As 2.003 3.999 43.224", "Ga 2.001 1.995 44.643", "Ga 6.009 6.003 44.645", "Ga 2.001 6.003 44.644", "Ga 6.008 1.995 44.644", "As 4.004 1.997 46.062", "As -0.002 6.005 46.063", "As 4.004 6.001 46.063", "As -0.002 1.994 46.063", "Al -0.003 -0.008 47.479", "Al 4.004 3.999 47.479", "Ga 4.004 -0.008 47.479", "Ga -0.003 3.999 47.479", "As 1.999 -0.007 48.896", "As 6.006 4.000 48.896", "As 6.009 -0.007 48.896", "As 2.002 4.000 48.896", "Ga 2.000 1.996 50.315", "Ga 6.007 6.004 50.314", "Ga 2.000 6.004 50.315", "Ga 6.007 1.996 50.315", "As 4.004 1.999 51.734", "As -0.004 6.006 51.734", "As 4.004 6.002 51.734", "As -0.004 1.995 51.734", "Al -0.004 -0.007 53.151", "Al 4.003 4.001 53.151", "Ga 4.003 -0.007 53.149", "Ga -0.004 4.001 53.149", "As 1.999 -0.006 54.567", "As 6.007 4.001 54.567", "As 6.007 -0.006 54.567", "As 2.000 4.001 54.567", "Ga 1.999 1.998 55.986", "Ga 6.007 6.005 55.986", "Ga 1.999 6.005 55.986", "Ga 6.007 1.998 55.986"]}, "run_times": ["r²SCAN relaxation in our DFT code, 21 runs (160 atoms): 256 to 1,261 s each on 16 vCPUs (AMD EPYC, Intel Xeon).", "search of the dopant's sites with the learned potential PET-MAD (160 atoms): 189 s on 16 vCPUs (AMD EPYC).", "r²SCAN single point in our DFT code, 12 runs (2 to 160 atoms): 5 to 143 s each on 16 vCPUs (AMD EPYC).", "r²SCAN single point in our DFT code, 17 runs (160 atoms): 256 to 438 s each on 32 vCPUs (AMD EPYC).", "HSE06 single point in our DFT code, 10 runs (160 atoms): 140 to 391 s each on 32 vCPUs (AMD EPYC, Intel Xeon).", "r²SCAN relaxation in our DFT code, 4 runs (320 atoms): 217 to 401 s each on 32 vCPUs (AMD EPYC).", "r²SCAN single point in our DFT code, 4 runs (320 atoms): 337 to 1,295 s each on 60 vCPUs (AMD EPYC, Intel Xeon).", "r²SCAN band edges of a bulk crystal in our DFT code, 4 runs (2 to 8 atoms): 2 to 15 s each on 16 vCPUs (AMD EPYC).", "HSE06 band edges of a bulk crystal in our DFT code, 2 runs (2 to 8 atoms): 8 to 34 s each on 16 vCPUs (AMD EPYC)."]}